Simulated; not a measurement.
{"step": "CH3CH(CH3)OH* → CH3CH(CH3)O* + H*", "covered_by": "acac*, 4 in the cell, or 2.5 a nm²", "abbreviations": {"acac": "acetylacetonate, C5H7O2"}, "face": "Ru(0001)", "about": "Part of a network of reactions for the thermal atomic layer deposition of Ru on itself. The slab was cut from the crystal at rev-vdW-DF2's lattice (a = 2.711, c = 4.276 Å), and is 6.4 Å thick, with its lowest 50% of atoms held. In rev-vdW-DF2's tests of this slab with Cl, CO and an adatom, a finer k-mesh than the energies' moved an energy of adsorption by up to 0.01 eV (0.5%), a wider cell (where the site was the same) by 0.01 eV (0.6%), and more held layers by 0.07 eV (3.3%), where the percentages are of those energies' mean size.", "method": "Plane-wave PAW DFT in our DFT code. rev-vdW-DF2 made the structures and vibrations, from starts that learned potentials proposed, and r²SCAN+rVV10, optB88-vdW and RPBE are single points on those structures. optB88-vdW is close kin to rev-vdW-DF2, so their agreement shows little. RPBE has no dispersion, so it binds large fragments too weakly, to the slab and to each other. A star marks what is adsorbed. Energies are electronic, with no zero-point energy unless they say so. PET-MAD ran with D3 dispersion. The slab is Ru100, with its lowest 50 atoms held, in a cell of 1.59 nm² by 25 Å, with a dipole correction. Its k-mesh is 2×2 shifted for structures and 3×3 shifted for energies, which are extrapolated from a Gaussian smearing of 0.2 eV. Each energy had a search for lower electronic states. rev-vdW-DF2's also tested for a magnet, and the other methods have spin only where it found one. In a bond or a structure the slab's atoms are marked (s) and the layer's (l), and z is from the slab's highest atom under the layer alone. Atoms count as bonded within 1.22 times the sum of their covalent radii plus 0.1 Å, and hollows of different stacking aren't told apart. Wavenumbers are with the slab held still, so by the reduced mass the stretch of a bond to one of its atoms is too low, by up to about half where that atom is much the lighter. The layer is held still too, so the stretch of a heavy atom's bond to one of its light atoms can be several times too low. The layer's copies are spectators, and whatever the equation names is added to them. Every structure has that same count, which stay whole on the slab but are arranged anew, and its energy is taken against the layer alone, as its own search arranged it, which needn't be the lowest way. What is added can squeeze the spectators into the rest of a small cell, which can cost more than on a wide face at this coverage. Only a metal atom that is added, bare or in a complex, may bond to spectators, and not if one of its ligands is their like. Any other bond to one counts as another species, and so as another step. Whether such a layer would form, or last at a process's temperature, isn't tested here. Each reactant and product is at its lowest found, in a cell of its own with the whole layer.", "the_layer_alone_in_rev-vdW-DF2": {"copies_by_their_bonds": {"C to 1 Ru (×2); O to 1 Ru (×2)": 2, "C to 1 Ru (×3); O to 1 Ru; O to 2 Ru": 1, "C to 1 Ru; H to 1 Ru (×2); O to 1 Ru (×2)": 1}}, "search": "The learned potential PET-MAD began 18 scans and 40 guesses with the bonds half made, tried tops in 64 further arrangements of the spectators, and refined the lowest. DFT tried 3 of its lowest paths, and a lower one may exist. Moves between sites, of the spectators too, are taken to be faster than the step.", "known_errors": ["Against 15 barriers of small molecules on Ru, Rh, Ir and NiAl, derived from measurements (three are those of functionals that match molecular beams, one of them RPBE), the mean absolute error was 0.41 eV (46% of the mean size) in rev-vdW-DF2, 0.50 (55%) in r²SCAN+rVV10, 0.35 (39%) in optB88-vdW and 0.16 (18%) in RPBE. On average rev-vdW-DF2 put the 7 from the gas 0.56 eV (77%) too low, the 5 splittings on the surface 0.29 eV (31%) too low and the 3 recombinations 0.28 eV (22%) too high. In rev-vdW-DF2, 29 differences between them of over 0.2 eV (0.87 on average) were 58% off, and 86% had the right sign. So rev-vdW-DF2 missed our pass mark (0.2 eV and 25%, with differences under 50% off and 85% right in sign). RPBE met it. Trends between faces are barely tested. No measured case had a halogen, a precursor or a large ligand, or was on Mo or a silicide.", "That check is of clean faces. Among spectators only two values were checked, water's binding among O on Ru and CO's barrier to burning among O on Rh (with 0.44 of a layer, against the measured 0.5), and the mean absolute error was 0.18 eV (20% of the mean size) in rev-vdW-DF2, 0.33 (37%) in r²SCAN+rVV10, 0.18 (21%) in optB88-vdW and 0.27 (30%) in RPBE. These are too few for a pass.", "A lower arrangement may exist. A fragment that is no step's reactant has seldom had such a start.", "Of 161 random states and tops on covered faces, a search twice as long from another seed found one lower by over 0.1 eV for 29 (18%), by 1.12 eV at most, and only a higher one for 25. It found one for 1 of the 2 that had none.", "In 14 random cases with no spin in the narrower cells, VASP's r²SCAN+rVV10 gave the saddles' heights over their two ends within 0.008 eV of this program's on average (1.0% of their mean size), and 0.04 eV at worst."], "outcome": "The top is a saddle that was converged on DFT's forces, with a negative curvature along its mode. DFT relaxations from its two sides gave the structures before and after it. Those could stop at 0.05 eV/Å, so either may be a shelf and no true minimum.", "top_above_the_reactants_eV": {"covered": {"rev-vdW-DF2": 0.91, "r²SCAN+rVV10": 0.8, "optB88-vdW": 0.91, "RPBE": 1.08, "range": "0.28 eV, 30% of their mean size (0.11 eV without RPBE)"}, "clean": {"rev-vdW-DF2": 0.7, "r²SCAN+rVV10": 0.75, "optB88-vdW": 0.75, "RPBE": 0.87}}, "top_above_the_free_molecule_eV": {"covered": {"rev-vdW-DF2": 0.04, "r²SCAN+rVV10": -0.08, "optB88-vdW": -0.22, "RPBE": 1.28, "range": "1.50 eV, 370% of their mean size (0.26 eV without RPBE)", "signs": "differ"}, "clean": {"rev-vdW-DF2": -0.22, "r²SCAN+rVV10": -0.36, "optB88-vdW": -0.22, "RPBE": 0.84}}, "rise_of_the_top_from_the_clean_face_eV": {"rev-vdW-DF2": 0.25, "r²SCAN+rVV10": 0.28, "optB88-vdW": 0.0, "RPBE": 0.44, "range": "0.44 eV, 181% of their mean size (0.28 eV without RPBE)", "signs": "too near zero to tell"}, "rates": {"about": "By transition-state theory, at kT/h over the highest in free energy of the top and the two sides, with no tunnelling, diffusion or count of equivalent paths. Where two fragments meet, a constant is per site, and is to be multiplied by both coverages. The adsorbate's atoms vibrate harmonically on a rigid slab, with imaginary modes and those under 50 cm⁻¹ raised to that, which understates the entropy of what is loosely bound. They leave out the layer's own vibrations and the entropy of its arrangements. The products apart have no energy here, so no rise to them is counted.", "°C": [200, 300, 400], "forward": {"rev-vdW-DF2_zero_point_change_to_the_top_eV": -0.26, "rev-vdW-DF2_prefactor_over_the_top_at_300_°C_per_s": "9.4e+12", "log10_rate_constant_per_s": {"rev-vdW-DF2": [5.9, 7.2, 8.2], "r²SCAN+rVV10": [7.1, 8.2, 9.0], "optB88-vdW": [5.9, 7.2, 8.2], "RPBE": [4.1, 5.8, 6.9], "range": [3.0, 2.4, 2.1], "range_without_RPBE": [1.2, 1.0, 0.8]}}, "from_the_gas": {"about": "Of an ideal gas that is trapped at every collision, and then either leaves or takes this step, on 15 sites a nm². It assumes a free way to where the path begins, which may be a ready hole in the layer, so the real chance may be orders of magnitude lower.", "collisions_per_site_and_s_at_10_Pa": [10000.0, 9500.0, 8700.0], "log10_chance_per_collision_if_the_way_in_is_free": {"rev-vdW-DF2": [-3.2, -3.4, -3.5], "r²SCAN+rVV10": [-2.0, -2.4, -2.6], "optB88-vdW": [-0.7, -1.2, -1.6], "RPBE": [-16.5, -14.3, -12.8], "range": [15.8, 13.1, 11.2], "range_without_RPBE": [2.5, 2.2, 1.9]}}}, "in_rev-vdW-DF2": {"apart": {"CH3CH(CH3)OH*": "O to 1 Ru", "H*": "H to 3 Ru"}, "along_the_path": {"before": {"eV_against_the_top_on_the_structures_mesh": -0.54, "parting_O11–H12_Å": 0.99, "bonded": "O to 1 Ru"}, "top": {"eV_against_the_top_on_the_structures_mesh": 0.0, "parting_O11–H12_Å": 1.42, "bonded": "O to 1 Ru; H to 1 Ru"}, "after": {"eV_against_the_top_on_the_structures_mesh": -0.89, "parting_O11–H12_Å": 3.23, "bonded": "O to 1 Ru; H to 3 Ru"}}, "at_the_top": {"bonds_to_the_slab_Å": {"O11–Ru(s)": [2.14], "H12–Ru(s)": [1.93]}, "own_bonds_Å": {"C1–C5": 1.53, "C5–C7": 1.52, "C5–O11": 1.42}, "bader_charge_e": -0.38, "bader_charges_e": {"C1": 0.02, "C5": 0.51, "C7": 0.02, "O11": -0.96}, "work_function_eV": {"the_layer_alone": 3.63, "with_it": 3.45}, "wavenumbers_cm-1": "1135i 71 99 116 141 178 243 265 299 388 426 517 600 810 823 886 908 921 1093 1113 1136 1271 1292 1329 1346 1403 1411 1429 1442 2573 2868 2933 2961 3000 3004 3006", "to_the_nearest_spectators_Å": ["H6–H(l) 2.09", "H2–H(l) 2.37", "H4–H(l) 2.43"], "structure_Å": "C1 0.00 0.00 3.94; H2 0.90 0.05 4.57; H3 -0.88 0.21 4.57; H4 -0.09 -1.02 3.55; C5 0.11 1.00 2.80; H6 -0.81 0.92 2.16; C7 0.22 2.44 3.29; H8 1.15 2.58 3.86; H9 0.24 3.14 2.44; H10 -0.64 2.69 3.94; O11 1.24 0.68 2.00; H12 1.05 -0.48 1.21; Ru(s) 1.23 1.13 -0.09; Ru(s) -0.11 -1.26 -0.12; H(l) -2.61 0.35 3.06; H(l) 2.50 -1.26 3.41; H(l) 0.18 -3.32 2.80"}}, "notes": ["Some of the clean face's values are from a cell of another width.", "In RPBE the reactant lies above the free molecule at this structure, so barriers and rates from that state mean little there."], "doubts": ["The barrier to getting through the layer from the gas has no estimate here, and may be what limits this step."], "run_times": ["a search for a fragment's layers with the learned potential PET-MAD (226 atoms): 8,138 s on 16 vCPUs (AMD EPYC).", "anneals by molecular dynamics, and relaxations with a learned potential, and not DFT (156 atoms): 108 s on one shared H100.", "relaxations with a learned potential, and not DFT (156 atoms): 3 s on one shared H100.", "rev-vdW-DF2 relaxation of a slab in our DFT code, 4 runs (156 atoms): 301 to 1,219 s each on 16 vCPUs (AMD EPYC).", "a run of our DFT code that needed more memory (156 atoms): 382 s on 16 vCPUs (AMD EPYC).", "rev-vdW-DF2 single point on a slab in our DFT code, with a search for lower electronic states (156 atoms): 546 s on 32 vCPUs (AMD EPYC).", "a search for a fragment's poses with the learned potential PET-MAD (112 atoms): 652 s on 16 vCPUs (Intel Xeon).", "a search for a step's saddles with the learned potential PET-MAD, 2 runs (112 to 168 atoms): 741 to 4,447 s each on 16 vCPUs (AMD EPYC, Intel Xeon).", "a search for a fragment's poses among spectators with the learned potential PET-MAD (168 atoms): 937 s on 16 vCPUs (Intel Xeon).", "rev-vdW-DF2 search for a saddle and its ends in our DFT code, with the learned potential PET-MAD choosing the steps (168 atoms): 2,430 s on 16 vCPUs (AMD EPYC).", "rev-vdW-DF2 single point on a slab in our DFT code, with a search for lower electronic states, 3 runs (156 to 168 atoms): 96 to 1,191 s each on 16 vCPUs (AMD EPYC, Intel Xeon).", "r²SCAN+rVV10 single point on a slab in our DFT code, with a search for lower electronic states, 2 runs (156 to 168 atoms): 575 to 677 s each on 16 vCPUs (AMD EPYC, Intel Xeon).", "optB88-vdW single point on a slab in our DFT code, with a search for lower electronic states, 2 runs (156 to 168 atoms): 152 to 174 s each on 16 vCPUs (AMD EPYC).", "RPBE single point on a slab in our DFT code, with a search for lower electronic states, 2 runs (156 to 168 atoms): 131 to 143 s each on 16 vCPUs (AMD EPYC, Intel Xeon).", "rev-vdW-DF2 force constants of an adsorbate by finite differences in our DFT code, 2 runs (168 atoms): 1,411 to 2,450 s each on 16 vCPUs (AMD EPYC)."]}